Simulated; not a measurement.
{"defect": "interstitial F", "place": "7.0 Å into the amorphous InGaZn₄O₇ from interface 1, amorphous InGaZn₄O₇ under amorphous Al₂O₃", "stack": "amorphous Al₂O₃ on amorphous InGaZn₄O₇", "series": ["interstitial F in a stack of amorphous Al₂O₃ on amorphous InGaZn₄O₇, by its depth at interface 1, amorphous InGaZn₄O₇ under amorphous Al₂O₃"], "model": "The clean cell has 273 atoms and is 11.0 × 11.0 Å in the plane. It repeats 14 Å of amorphous InGaZn₄O₇ and 11 Å of amorphous Al₂O₃, with no vacuum. The periodic stack has 14 Å of amorphous InGaZn₄O₇ and 11 Å of amorphous Al₂O₃, with two abrupt interfaces and no hydrogen. Both glasses were melted and quenched together, with walls to keep their cations from mixing, on the learned potential NEP89, and then annealed on the learned potential PET-MAD, while a restraint kept the layers from polarising along the normal. This one was chosen from 10 that r²SCAN relaxed, by their energies, gaps, built-in fields and odd coordinations. r²SCAN aged it by keeping whichever of 490 local disturbances lowered it, and relaxed its atoms and its period at a fixed area. The disorder of so small a cell leaves a built-in field of about 0.6 V/nm in the amorphous Al₂O₃, in r²SCAN. It is one model of many possible local structures.", "method": "Plane-wave PAW DFT in our DFT code, with waves that fade out about a cutoff of 510 eV and end at 561, the one k-point (¼, ¼, ¼) and 0.01 eV of Gaussian smearing. The meta-GGA r²SCAN and the screened hybrid HSE06 each relaxed all the atoms, at a fixed lattice. The learned potential PET-MAD, which knows no charge, relaxed 74 starts near this site and proposed 24 forms. Rough neutral single points, and then the relaxed states' orbitals, suggested which charges could be stable with the Fermi level between about 0.0 and 2.7 eV on HSE06's scale below. No charge past ±4 was tried, nor past ±2 in a cell that differs from the clean one only by an O atom or an added H. r²SCAN relaxed the likeliest forms, and some that were built by rule, with the charge 0 or −1. In each charge that it held, it also relaxed any new form among the lowest two that another learned potential found from those forms and 32 or more distortions. That search had two rounds, whose starts and forms are counted together, repeats included. The second had more and other distortions, and handed up to twice as many forms to r²SCAN. HSE06 relaxed the lowest of them and further starts, with the charge +1, 0 or −1. Each charge's lowest state was then solved again, in every functional, with a free spin and a search for lower electronic states. A charge counts only if it stays at the defect. Its periodic images are removed by this study's own solution of Komsa and Pasquarello's model, with a Gaussian charge and a fitted dipole between layers of calculated permittivity, lined up at the far atoms. As a check, HSE06 relaxed each state again in a cell of twice the area, without that search. A layer's band edges are calculated apart, in the same functional on a k-mesh, and lined up by the potential at its inner atoms. They are the bulk material's, and lack a thin layer's confinement, though a monolayer's are those of the lone sheet. A crystal's have r²SCAN's shift from spin–orbit coupling, which nothing else has, and a glass's lie in the tails of its bands. No energy has vibrations or temperature.", "known_errors": "Against 10 measured levels of dangling bonds at Si and SiC under SiO₂, HSE06 was 0.58 eV off on average (28% of the gap). That failed our check, as it did no better between like cases than predicting no change. On Si its +1/0 levels were on average 0.31 eV too low (28%), and its 0/−1 levels 0.13 eV too high (12%). On SiC those of a C adatom over a second-layer C, which may not be the measured centre, were 2.01 eV too high (62%). Against 46 measured levels of main-group defects in bulk crystals, placed in the middle of such stacks' channels, HSE06 gave a value for 43, and was 0.13 eV off on average (7% of the gap). That missed our marks, but beat predicting no change between like cases. Against 24 measured levels of transition metals placed likewise, HSE06 was 0.18 eV off on average (13% of the gap). That passed our check. Against 9 measured levels in insulators, which are less surely assigned, HSE06 gave a value for 7, and was 0.54 eV off on average (8% of the insulator's calculated gap), mostly too low. That missed our marks, but beat predicting no change between like cases. Against 36 measured valence offsets at insulators, HSE06 was 0.73 eV off on average (36% of their size), mostly too low. That missed our marks, but beat predicting no change between like cases. HSE06's isotropic hyperfine couplings were a median of 22% from 9 measured ones. That missed our marks, but beat predicting no change between like cases. A 4×4 k-mesh moved r²SCAN's formation energies of seven defects by up to 0.03 eV (about 1%) in a stack on Si that is 12 Å wide, and a Si vacancy's by 0.18 eV (about 5%) in one of 11 Å. The search for forms had one round unless the method says two, and it can miss a lower one, above all in a glass. After one round, a harder search put some charge over 0.1 eV lower in r²SCAN in 18 of 70 random defects, by 0.55 eV on average (19% of those formation energies) and up to 1.3. After two, a third round did so in 8 of 50 others, by 0.47 eV on average (23% of those formation energies) and up to 1.0. A state with fewer than two unpaired electrons had our DFT code's light search for lower electronic states, and its standard one lowered none of 180 such states. In 139 defects, VASP's r²SCAN levels on the same structures differed by 0.02 eV on average (0.8% of the first layer's HSE06 gap).", "notes": ["In HSE06's charge +1 the stack's own anions have bonded to each other (O92–O98), which takes two holes. A level that makes such a bond may be the stack's own, and the search reaches it beside only some defects.", "A level within about 1 eV of an edge of amorphous InGaZn₄O₇ may be that of a carrier which the glass traps by itself, beside the defect.", "In HSE06 the valence band of amorphous Al₂O₃ reaches into the gap of amorphous InGaZn₄O₇, to 0.34 eV, so a level or a Fermi level under that lies in that band."], "conventions": "Edges, levels and orbitals count from each functional's own valence edge of amorphous InGaZn₄O₇, where that layer comes nearest to the defect. A formation energy has the Fermi level there, and exchanges atoms with F₂ molecules. Atoms keep their numbers in the clean stack. The near atoms' places count from the defect's centre, with z across the layers. Each is at its periodic image nearest that, so a bond may cross the cell's edge. An IAO charge is an atom's charge in our DFT code's intrinsic atomic orbitals. A distortion includes any shift of whole layers against each other, which so small a cell can exaggerate.", "band_edges_eV": {"HSE06": {"amorphous InGaZn₄O₇": {"valence": 0.0, "conduction": 2.47}, "amorphous Al₂O₃": {"valence": 0.34, "conduction": 5.78}}, "HISS": {"amorphous InGaZn₄O₇": {"valence": 0.0, "conduction": 3.4}, "amorphous Al₂O₃": {"valence": 0.26, "conduction": 6.77}}, "TASK": {"amorphous InGaZn₄O₇": {"valence": 0.0, "conduction": 2.25}, "amorphous Al₂O₃": {"valence": 0.2, "conduction": 6.32}}, "r²SCAN": {"amorphous InGaZn₄O₇": {"valence": 0.0, "conduction": 1.32}, "amorphous Al₂O₃": {"valence": 0.28, "conduction": 4.65}}}, "lowest held charges as the Fermi level rises through the gap of amorphous InGaZn₄O₇": {"HSE06": ["+1", "−1"], "HISS": ["+1", "−1"], "TASK": ["+1", "−1"]}, "charge_transition_levels": [{"charges": "+1/0", "eV": {"HSE06": 1.67, "HISS": 2.23, "TASK": 0.2}, "against amorphous InGaZn₄O₇": {"in the gap": ["HSE06", "HISS", "TASK"]}, "in_HSE06": {"both_charges_can_be_the_lowest": false, "mass_weighted_distortion_angstrom_root_u": 6.8, "note": "The two charges differ in their bonds, so the distortion and any relaxation energy include that rebonding, which may have a barrier.", "from the edges of amorphous InGaZn₄O₇, eV": {"over_valence": 1.67, "under_conduction": 0.81}, "from the edges of amorphous Al₂O₃, eV": {"over_valence": 1.32, "under_conduction": 4.12}, "eV in a cell of twice the area": 1.65}}, {"charges": "+1/−1", "eV": {"HSE06": 1.28, "HISS": 1.76, "TASK": 0.11}, "against amorphous InGaZn₄O₇": {"in the gap": ["HSE06", "HISS", "TASK"]}, "in_HSE06": {"both_charges_can_be_the_lowest": true, "mass_weighted_distortion_angstrom_root_u": 11.0, "note": "The two charges differ in their bonds, so the distortion and any relaxation energy include that rebonding, which may have a barrier.", "from the edges of amorphous InGaZn₄O₇, eV": {"over_valence": 1.28, "under_conduction": 1.19}, "from the edges of amorphous Al₂O₃, eV": {"over_valence": 0.93, "under_conduction": 4.5}, "eV in a cell of twice the area": 1.28}}, {"charges": "0/−1", "eV": {"HSE06": 0.89, "HISS": 1.3, "TASK": 0.02}, "against amorphous InGaZn₄O₇": {"in the gap": ["HSE06", "HISS", "TASK"]}, "in_HSE06": {"both_charges_can_be_the_lowest": false, "mass_weighted_distortion_angstrom_root_u": 6.2, "note": "The two charges differ in their bonds, so the distortion and any relaxation energy include that rebonding, which may have a barrier.", "from the edges of amorphous InGaZn₄O₇, eV": {"over_valence": 0.89, "under_conduction": 1.58}, "from the edges of amorphous Al₂O₃, eV": {"over_valence": 0.55, "under_conduction": 4.89}, "at the fixed atoms of charge 0": {"vertical_level_eV": 2.44, "relaxation_energy_eV": 1.55}, "eV in a cell of twice the area": 0.92}}], "U = E(q+1) + E(q−1) − 2E(q), in eV, by q": {"0": {"HSE06": -0.77, "HISS": -0.93, "TASK": -0.17}}, "charge_states": [{"charge": "+1", "formation_energy_eV": {"HSE06": -3.47, "HISS": -4.22}, "in_HSE06": {"net_spin_moment_mu_B": 0, "atoms": [{"atom": "F274", "bonds_angstrom": {"Zn41": 2.041, "In18": 2.131}, "bond_angles_degrees": [129.4], "iao_charge": -0.68}, {"atom": "Zn41", "bonds_angstrom": {"O125": 1.975, "F274": 2.041, "O208": 2.049, "O140": 2.066, "O88": 2.074}, "iao_charge": 1.51, "iao_charge_in_the_clean_stack": 1.48}, {"atom": "O98", "bonds_angstrom": {"O92": 1.446, "Zn42": 1.965, "In13": 2.176}, "bond_angles_degrees": [108.7, 110.5, 135.2], "iao_charge": -0.6, "iao_charge_in_the_clean_stack": -1.22}, {"atom": "Zn42", "bonds_angstrom": {"O98": 1.965, "O110": 1.983, "O224": 2.008, "O125": 2.023}, "bond_angles_degrees": [99.2, 104.6, 104.8, 106.9, 108.0, 129.3], "iao_charge": 1.5, "iao_charge_in_the_clean_stack": 1.49}, {"atom": "O92", "bonds_angstrom": {"O98": 1.446, "Zn65": 2.05, "Ga6": 2.05, "Zn32": 2.216}, "bond_angles_degrees": [93.6, 101.6, 109.6, 112.6, 115.6, 123.7], "iao_charge": -0.59, "iao_charge_in_the_clean_stack": -1.16}, {"atom": "Zn46", "bonds_angstrom": {"O112": 1.849, "O74": 1.933, "O140": 1.966}, "bond_angles_degrees": [100.8, 124.9, 134.0], "iao_charge": 1.5, "iao_charge_in_the_clean_stack": 1.5}], "new_bonds_angstrom": {"In18–F274": 2.13, "Zn41–F274": 2.04, "Zn42–O224": 2.01, "O92–O98": 1.45}, "broken_bonds_angstrom": {"Zn41–O98": 3.58, "Zn42–O92": 2.82, "Zn46–O98": 3.44}, "largest_move_of_a_host_atom_angstrom": {"within 5 Å": 1.38, "beyond": 0.25}, "included_correction_for_periodic_images_eV": 0.06, "near_atoms_angstrom": {"F274": [-0.06, -0.15, -0.08], "Zn41": [0.1, -1.24, 1.64], "In18": [1.48, 0.67, -1.3], "Zn55": [0.41, 1.56, 1.81], "O88": [-1.07, 0.31, 2.35], "Zn42": [0.08, -2.29, -1.34], "O105": [1.76, 2.07, 0.32], "O224": [0.46, -0.76, -2.59], "O125": [0.85, -2.67, 0.5], "O208": [1.63, -0.1, 2.38], "O108": [0.06, 2.17, -2.09], "O90": [-1.11, 2.74, 0.61], "O131": [-2.29, 0.78, -1.89], "O71": [2.99, -0.58, -0.44], "O98": [-1.86, -2.43, -1.12], "Zn64": [-2.45, 1.5, 1.69], "Ga11": [-1.68, 2.68, -1.23], "O112": [-3.4, -0.18, 0.87], "In13": [-3.51, -1.01, -1.07], "O140": [-1.29, -2.11, 2.9], "Zn46": [-2.96, -1.55, 2.02], "O110": [0.4, -3.96, -2.36], "O92": [-2.35, -3.69, -1.63], "Zn65": [-3.41, -4.41, -0.04], "Ga6": [-1.14, -5.11, -2.48], "O74": [-4.23, -2.74, 2.87], "Zn32": [-3.67, -3.56, -3.41]}}, "change of HSE06's formation energy in a cell of twice the area, eV": 0.0}, {"charge": "0", "formation_energy_eV": {"HSE06": -1.8, "HISS": -1.99}, "in_HSE06": {"net_spin_moment_mu_B": 1, "atoms": [{"atom": "F274", "bonds_angstrom": {"Zn41": 2.049, "In18": 2.084}, "bond_angles_degrees": [131.3], "iao_charge": -0.67}, {"atom": "O98", "bonds_angstrom": {"Zn42": 1.993, "In13": 2.156, "Zn46": 2.184}, "bond_angles_degrees": [85.4, 122.1, 149.7], "iao_charge": -0.8, "iao_charge_in_the_clean_stack": -1.22}, {"atom": "Zn41", "bonds_angstrom": {"O125": 1.963, "F274": 2.049, "O208": 2.061, "O88": 2.07, "O140": 2.078}, "iao_charge": 1.5, "iao_charge_in_the_clean_stack": 1.48}, {"atom": "Zn42", "bonds_angstrom": {"O110": 1.988, "O98": 1.993, "O125": 2.068, "O224": 2.094}, "bond_angles_degrees": [89.5, 101.1, 102.0, 114.0, 119.0, 131.5], "iao_charge": 1.5, "iao_charge_in_the_clean_stack": 1.49}, {"atom": "O92", "bonds_angstrom": {"Ga6": 1.906, "Zn65": 1.966, "Zn32": 2.06}, "bond_angles_degrees": [97.4, 107.5, 111.1], "iao_charge": -1.02, "iao_charge_in_the_clean_stack": -1.16}], "new_bonds_angstrom": {"In18–F274": 2.08, "Zn41–F274": 2.05}, "broken_bonds_angstrom": {"Zn41–O98": 2.78, "Zn42–O92": 2.52}, "largest_move_of_a_host_atom_angstrom": {"within 5 Å": 0.46, "beyond": 0.12}, "hirshfeld_spins": {"O98": 0.66, "O92": 0.24}, "hyperfine_couplings_MHz": [{"atom": "O98", "isotope": "O-17", "isotropic": -62.9, "principal_values": [-283.3, 46.7, 48.0]}, {"atom": "O92", "isotope": "O-17", "isotropic": -75.6, "principal_values": [-162.2, -32.5, -32.1]}, {"atom": "F274", "isotope": "F-19", "isotropic": 10.7, "principal_values": [-3.6, -3.4, 39.1]}, {"atom": "Ga6", "isotope": "Ga-69", "isotropic": -33.8, "principal_values": [-37.8, -36.9, -26.8]}], "localised_orbitals": [{"eV": 2.13, "spin": "down", "filling": 0.0, "share_on_the_near_atoms": 0.62, "largest_shares": {"O98": 0.58, "O92": 0.2}}], "included_correction_for_periodic_images_eV": 0.0, "near_atoms_angstrom": {"F274": [0.0, 0.0, 0.0], "Zn41": [0.1, -1.25, 1.62], "In18": [1.47, 0.66, -1.32], "Zn55": [0.41, 1.55, 1.77], "O88": [-1.06, 0.31, 2.35], "O224": [0.37, -0.82, -2.53], "Zn42": [-0.18, -2.39, -1.26], "O98": [-1.84, -2.05, -0.21], "O105": [1.79, 2.09, 0.3], "O125": [0.86, -2.67, 0.5], "O208": [1.64, -0.11, 2.37], "O90": [-1.11, 2.74, 0.61], "O108": [0.07, 2.16, -2.12], "O131": [-2.3, 0.8, -1.88], "O71": [3.01, -0.57, -0.45], "Zn64": [-2.47, 1.47, 1.71], "Ga11": [-1.69, 2.68, -1.22], "Zn46": [-2.82, -1.76, 1.72], "In13": [-3.51, -0.97, -1.03], "O140": [-1.27, -2.12, 2.92], "O110": [0.4, -3.97, -2.33], "O92": [-2.27, -3.71, -1.73], "Zn65": [-3.29, -4.34, -0.17], "Ga6": [-1.2, -5.11, -2.47], "Zn32": [-3.59, -3.54, -3.31]}}, "change of HSE06's formation energy in a cell of twice the area, eV": -0.01}, {"charge": "−1", "formation_energy_eV": {"HSE06": -0.91, "HISS": -0.69, "r²SCAN": -2.06}, "in_HSE06": {"net_spin_moment_mu_B": 0, "atoms": [{"atom": "F274", "bonds_angstrom": {"Zn41": 2.026, "In18": 2.063}, "bond_angles_degrees": [133.4], "iao_charge": -0.66}], "new_bonds_angstrom": {"In18–F274": 2.06, "Zn41–F274": 2.03}, "largest_move_of_a_host_atom_angstrom": {"within 5 Å": 0.29, "beyond": 0.14}, "included_correction_for_periodic_images_eV": 0.06, "near_atoms_angstrom": {"F274": [0.0, 0.2, 0.0], "Zn41": [-0.24, -1.28, 1.36], "In18": [1.49, 0.65, -1.36], "Zn55": [0.43, 1.51, 1.75], "O88": [-1.09, 0.32, 2.34], "O98": [-1.81, -1.95, 0.07], "O224": [0.34, -0.83, -2.52], "O105": [1.84, 2.1, 0.27], "O125": [0.83, -2.67, 0.45], "O208": [1.62, -0.08, 2.36], "Zn42": [-0.44, -2.57, -1.23], "O90": [-1.1, 2.78, 0.6], "O131": [-2.28, 0.82, -1.86], "O108": [0.1, 2.16, -2.17], "O71": [3.02, -0.55, -0.46], "Zn64": [-2.5, 1.49, 1.73], "Ga11": [-1.7, 2.67, -1.24]}}, "change of HSE06's formation energy in a cell of twice the area, eV": 0.01, "higher_forms_without_the_electronic_search": {"r²SCAN": [{"eV_higher": 0.46, "net_spin_moment_mu_B": 0, "new_bonds_angstrom": {"Ga11–F274": 1.91, "In12–O90": 2.18, "In19–O131": 2.25, "Zn30–O271": 2.09, "Zn43–O235": 2.04, "Zn58–O212": 2.23, "Zn64–F274": 2.13}, "broken_bonds_angstrom": {"Ga11–O131": 3.55, "In12–O108": 2.88, "In19–O113": 2.63, "In19–O212": 2.81, "Zn32–O271": 2.45, "Zn43–O89": 3.11, "Zn43–O141": 2.5, "Zn58–O235": 2.93, "Zn64–O90": 2.8}}, {"eV_higher": 0.96, "net_spin_moment_mu_B": 0, "new_bonds_angstrom": {"Ga11–F274": 1.84, "In12–O90": 2.1, "In17–O85": 2.39, "Zn64–F274": 2.18}, "broken_bonds_angstrom": {"Ga11–O90": 2.75, "Zn54–O85": 3.89, "Zn64–O90": 2.56}}]}}], "charges_tried_and_not_held": {"r²SCAN": {"0": "a hole lay in the stack's own filled states, wholly or in part"}}, "agreement_of_the_functionals": {"formation_energies_of_one_sign": "3 of 3"}, "run_times": ["r²SCAN relaxation in our DFT code, 11 runs (273 to 274 atoms): 41 to 320 s each on 16 vCPUs (AMD EPYC, Intel Xeon).", "search of the defect's forms with the learned potential PET-MAD, 2 runs (274 atoms): 351 to 466 s each on 16 vCPUs (AMD EPYC).", "r²SCAN single point with a search for lower states in our DFT code, 2 runs (273 to 274 atoms): 125 to 156 s each on 16 vCPUs (AMD EPYC).", "r²SCAN rough single points on the proposed forms in our DFT code, 3 runs (274 atoms): 107 to 110 s each on 16 vCPUs (AMD EPYC).", "relaxations with a learned potential, and not DFT, 2 runs (274 atoms): 8 to 13 s each on one shared H100.", "HSE06 relaxation in our DFT code, 2 runs (273 to 274 atoms): 400 to 564 s each on 16 vCPUs (AMD EPYC).", "HSE06 single point with a search for lower states in our DFT code, 2 runs (273 to 274 atoms): 607 to 847 s each on 32 vCPUs (AMD EPYC).", "HSE06 relaxation in our DFT code (274 atoms): 873 s on 32 vCPUs (AMD EPYC).", "HSE06 relaxation in our DFT code, 4 runs (274 to 547 atoms): 38 to 105 s each on one H100.", "HSE06 single point with a search for lower states in our DFT code, 2 runs (274 atoms): 37 to 44 s each on one H200.", "HSE06 single point with a search for lower states in our DFT code (274 atoms): 39 s on one H100.", "HISS single point with a search for lower states in our DFT code, 4 runs (273 to 274 atoms): 625 to 1,197 s each on 32 vCPUs (AMD EPYC, Intel Xeon).", "TASK single point with a search for lower states in our DFT code, 4 runs (273 to 274 atoms): 135 to 496 s each on 16 vCPUs (AMD EPYC, Intel Xeon 6975P-C).", "HSE06 relaxation in our DFT code (546 atoms): 30 s on one H200."]}